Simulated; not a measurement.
{"formula": "KBiF6", "space_group": "P4_2/mcm", "property": "effective masses", "method": {"name": "r²SCAN without spin–orbit coupling or phonons, as the bare bands' conductivity masses, averaged over each edge's carriers at 300 K", "program": "The DFT code and BoltzTraP2 26.3.1", "known_error": "We have no test on bands as narrow as its holes', whose masses depend strongly on the functional, and whose real carriers often hop as small polarons, while in our tests the electrons' masses of 12 semiconductors were 8% off HSE06's."}, "notes": ["A carrier's mass is the harmonic mean over directions.", "The distance to the next band is the least at one k-point, among the states within 0.1 eV of the edge.", "A density-of-states mass gives the effective density of states at 300 K, and can lie under the conductivity mass where a band isn't parabolic.", "Spin–orbit coupling on its heavy atoms can change the masses markedly.", "The remaining notes are on the crystal's structure and ground state.", "The gap of a halide in r²SCAN is typically 25 to 35% too narrow, by our tests."], "caution": "The crystal's structure or ground state is in some doubt; see the notes after the results.", "values": {"electron_mass_mₑ": 1.5, "electron_masses_by_direction_mₑ": {"in the ab plane": 1.4, "along c": 1.7}, "electron_density_of_states_mass_mₑ": 1.4, "effective_density_of_conduction_states_at_300_K_per_cm3": 4.3e+19, "conduction_bottom_at": "Γ", "distance_to_the_next_conduction_band_eV": 0.21, "hole_mass_mₑ": 15, "hole_masses_by_direction_mₑ": {"in the ab plane": 26, "along c": 8.4}, "hole_density_of_states_mass_mₑ": 13, "effective_density_of_valence_states_at_300_K_per_cm3": 1.2e+21, "valence_top_at": "Γ", "distance_to_the_next_valence_band_eV": 0.0}, "structure": {"cell": {"a": 5.398, "c": 9.637}, "sites": [["K", "2b", 0, 0, 0.25], ["Bi", "2c", 0.5, 0.5, 0], ["F", "4i", 0.2363, 0.2363, 0], ["F", "8o", 0.3119, 0.3119, 0.3556]], "relaxed_in": "r²SCAN", "starting_structure": "a calculated one from the Materials Project"}, "ground_state": {"method": "r²SCAN", "program": "dft", "energy_above_hull_meV_per_atom": 5, "magnetic_order": "none"}, "notes_on_the_results": {"notes": ["The remaining notes are on the crystal's structure and ground state.", "The crystal's relaxation began in space group P-4c2 with 16 atoms in the primitive cell, and ended within 0.03 Å of the higher symmetry of space group P4_2/mcm.", "The crystal lies 5 meV per atom above another structure of this formula, one built by analogy with a form of RbBiF₆, in space group R-3."]}, "run_times": {"this_property": ["r²SCAN single point with band energies, 2 runs (16 atoms, 36 k-points): 9 s (bands at 30 k-points) and 18 s (bands at 38 k-points) on 4 vCPUs (AMD EPYC).", "r²SCAN single point with band energies, 3 runs (16 atoms, 36 k-points): from 11 s (bands at 143 k-points) to 30 s (bands at 320 k-points) on 16 vCPUs (AMD EPYC), summing to 58 s.", "BoltzTraP2, band interpolation and Boltzmann transport (16 atoms, 13 bands, 187 irreducible k-points): 5 s on 4 vCPUs (Intel Xeon).", "Together these used 18 vCPU-minutes."]}}